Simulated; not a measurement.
{"formula": "Sr2ScNbO6", "space_group": "P2_1/c", "property": "orbital make-up of the electronic states", "method": {"name": "r²SCAN, with Löwdin's projections of the states", "program": "our DFT code", "known_error": "In our tests on 61 crystals, our DFT code and VASP agreed within 0.05 eV on a centre and 1 point on a share nine times in ten, but another choice of orbitals often changes a share by 10 to 60% of itself, and typically moves a centre by 0.1 eV, or by 0.3 for an early metal's d and 0.7 for a metal's p."}, "notes": ["Our DFT code projects the states on free atoms' orbitals, made orthogonal by Löwdin's method, and our own script averages over energy, so counts and shares are approximate.", "A shell's centre is the mean energy of the middle 80% of its filled states, over all its element's atoms, and its marks are the means around their 10% and 90% points. Its count includes its share of the bonds, so a formally empty shell has one too.", "What a shell has below the lowest energy that is counted, as in the 2s bands of N, O and F, is left out, so its count can be short.", "Energies are from the valence-band top, and states are counted down to −12 eV. A shell may have gaps between its marks, so its centre is a mean and needn't be a level. Weight in a distant band can pull a mark far out, and the centre too.", "The shares of the highest filled and the lowest empty state are means over any states that are degenerate with them. Those within 0.3 eV can differ, since a flatter band nearby can outweigh that state.", "The rest of the states lies in shells that aren't named, such as most elements' outer s, or in no orbital, as between the atoms. Most metals' empty p shells aren't projected on, so their neighbours' counts and shares take in part of that weight.", "The empty d shell of Sr is projected on for the shares, and not for the counts.", "The d shells of Sr and Sc are wide enough to take in part of the neighbours' states, so their weight in the filled states can be too high.", "The remaining notes are on the crystal's structure and ground state.", "In a wide-gap oxide of Ti, V, Nb, Ta, Mo or W, the gap in r²SCAN is typically 0 to 15% below the measured edge of absorption, by our tests."], "values": {"filled_shells": {"Sc 3d": {"electrons_per_atom": 1.2, "centre_eV": -2.34, "lower_mark_eV": -3.8, "upper_mark_eV": -0.9}, "Nb 4d": {"electrons_per_atom": 2.5, "centre_eV": -3.34, "lower_mark_eV": -3.9, "upper_mark_eV": -2.4}, "O 2p": {"electrons_per_atom": 5.1, "centre_eV": -1.74, "lower_mark_eV": -3.6, "upper_mark_eV": -0.4}}, "shares_within_0.3_eV_of_the_valence_band_top_percent": {"O 2p": 96, "Sr 4d": 2, "the rest": 2}, "shares_within_0.3_eV_of_the_conduction_band_bottom_percent": {"Nb 4d": 59, "Sc 3d": 25, "O 2p": 9, "Sr 4d": 5, "the rest": 2}, "shares_of_the_highest_filled_state_percent": {"O 2p": 96, "Sr 4d": 2, "the rest": 1}, "shares_of_the_lowest_empty_state_percent": {"Nb 4d": 57, "Sc 3d": 28, "O 2p": 8, "Sr 4d": 5, "the rest": 2}}, "structure": {"cell": {"a": 5.702, "b": 5.706, "c": 9.861, "beta": 125.27}, "sites": [["Sr", "4e", 0.2541, 0.0212, 0.7499], ["Sc", "2a", 0, 0, 0], ["Nb", "2d", 0.5, 0, 0.5], ["O", "4e", 0.1962, 0.0102, 0.2567], ["O", "4e", 0.2613, 0.7166, 0.0313], ["O", "4e", 0.3163, 0.229, 0.032]], "relaxed_in": "r²SCAN", "starting_structure": "a calculated one from the Materials Project"}, "ground_state": {"method": "r²SCAN", "program": "our DFT code", "energy_above_hull_meV_per_atom": 0, "magnetic_order": "none"}, "run_times": {"this_property": ["Our DFT code, r²SCAN single point with density of states, 2 runs (20 atoms, 75 k-points, 700-point k-mesh for the density of states): 46 to 47 s each on 16 vCPUs (AMD EPYC).", "Of these, the runs added for the analysis of the shells (methods run: r²SCAN) used 12 vCPU-minutes.", "Of these, the runs added for the analysis of the band edges (methods run: r²SCAN) used 13 vCPU-minutes.", "A calculation may also rest on runs that weren't added for it."]}}